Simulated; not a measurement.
{"formula": "Sc5AgAl4", "space_group": "P4/mmm", "property": "Bader charges", "method": {"name": "r²SCAN, with Bader's analysis of the density", "program": "our DFT code", "known_error": "In our tests on over 100 crystals, our DFT code's and VASP's mean charges of an element differed by 0.01 e in the median, and by about 0.3 e at most, in perchlorates, where our DFT code's match a calculation with all the electrons."}, "notes": ["Sites are numbered by element in the order of the structure's list, and are given only where an element's atoms differ by 0.05 e or more.", "A Bader charge is not an oxidation state: in a salt it's usually smaller, and in an alloy it also counts how the atoms share the space.", "Our own script averages the atoms' charges, and gives any maximum of the density on a bond between two like atoms of a non-metal or metalloid to those atoms.", "Electrons between the atoms, as in an electride, count as an atom's unless the density has a maximum there."], "structure": {"cell": {"a": 3.373, "c": 17.031}, "sites": [["Sc", "1a", 0, 0, 0], ["Sc", "2g", 0, 0, 0.1973], ["Sc", "2g", 0, 0, 0.398], ["Ag", "1d", 0.5, 0.5, 0.5], ["Al", "2h", 0.5, 0.5, 0.0984], ["Al", "2h", 0.5, 0.5, 0.2973]], "relaxed_in": "r²SCAN", "starting_structure": "a calculated one from the Alexandria database"}, "values": {"mean_charges_e": {"Sc": 1.34, "Ag": -1.46, "Al": -1.31}, "charges_of_unlike_sites_e": {"Sc1": 1.27, "Sc2": 1.29, "Sc3": 1.42, "Al1": -1.28, "Al2": -1.34}, "mean_basin_volumes_Å3": {"Sc": 12.5, "Ag": 26.9, "Al": 26.1}}, "ground_state": {"method": "r²SCAN", "program": "our DFT code", "energy_above_hull_meV_per_atom": 9, "magnetic_order": "none"}, "run_times": {"this_property": ["Our DFT code, r²SCAN single point with Bader charges (10 atoms, 484 k-points): 20 s on 4 vCPUs (AMD EPYC)."]}}